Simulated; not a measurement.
{"formula": "HgCdTe2", "space_group": "Pmn2_1", "property": "orbital make-up of the electronic states", "method": {"name": "r²SCAN+rVV10, with Löwdin's projections of the states", "program": "our DFT code", "known_error": "In our tests on 61 crystals, our DFT code and VASP agreed within 0.05 eV on a centre and 1 point on a share nine times in ten, but another choice of orbitals often changes a share by 10 to 60% of itself, and typically moves a centre by 0.1 eV, or by 0.3 for an early metal's d and 0.7 for a metal's p."}, "notes": ["Our DFT code projects the states on free atoms' orbitals, made orthogonal by Löwdin's method, and our own script averages over energy, so counts and shares are approximate.", "A shell's centre is the mean energy of the middle 80% of its filled states, over all its element's atoms, and its marks are the means around their 10% and 90% points. Its count includes its share of the bonds, so a formally empty shell has one too.", "In our tests against measurement (in arXiv:1505.05245 and arXiv:2007.11150), r²SCAN put the d states of Zn and Cd 1.6 to 3.2 eV too high.", "Energies are from the valence-band top, and states are counted down to −17 eV. A shell may have gaps between its marks, so its centre is a mean and needn't be a level. Weight in a distant band can pull a mark far out, and the centre too.", "The shares of the highest filled and the lowest empty state are means over any states that are degenerate with them. Those within 0.3 eV can differ, since a flatter band nearby can outweigh that state.", "These states are calculated without spin–orbit coupling, which would split Hg 5d and Te 5p, and could mix or swap the make-up of the band edges.", "The remaining notes are on the crystal's structure and ground state.", "The ground state's two gaps alone don't show whether spin–orbit coupling has inverted the bands.", "With spin–orbit coupling a gap in r²SCAN+rVV10 is usually too narrow, unless the bands are inverted, so it needn't be nearer the real one than the gap without."], "caution": "Some of these results are doubtful; see the notes after them.", "values": {"filled_shells": {"Hg 5d": {"electrons_per_atom": 10.0, "centre_eV": -6.88, "lower_mark_eV": -7.2, "upper_mark_eV": -6.2}, "Cd 4d": {"electrons_per_atom": 10.0, "centre_eV": -8.57, "lower_mark_eV": -8.7, "upper_mark_eV": -8.3}, "Te 5s": {"electrons_per_atom": 1.9, "centre_eV": -11.13, "lower_mark_eV": -11.6, "upper_mark_eV": -7.2}, "Te 5p": {"electrons_per_atom": 5.0, "centre_eV": -2.25, "lower_mark_eV": -5.3, "upper_mark_eV": -0.8}}, "shares_within_0.3_eV_of_the_valence_band_top_percent": {"Te 5p": 90, "Hg 5d": 5, "Cd 4d": 2, "the rest": 3}, "shares_within_0.3_eV_of_the_conduction_band_bottom_percent": {"Te 5s": 22, "Te 5p": 17, "the rest": 60}, "shares_of_the_highest_filled_state_percent": {"Te 5p": 91, "Hg 5d": 6, "Cd 4d": 2, "the rest": 2}, "shares_of_the_lowest_empty_state_percent": {"Te 5s": 27, "Te 5p": 6, "the rest": 68}}, "structure": {"cell": {"a": 4.604, "b": 7.965, "c": 7.568}, "sites": [["Hg", "2a", 0, 0.0829, 0], ["Cd", "2a", 0, 0.4177, 0.4997], ["Te", "2a", 0, 0.0841, 0.3739], ["Te", "2a", 0, 0.4173, 0.8729]], "relaxed_in": "r²SCAN+rVV10", "starting_structure": "a calculated one from the Alexandria database"}, "ground_state": {"method": "r²SCAN+rVV10", "program": "our DFT code", "energy_above_hull_meV_per_atom": 9, "magnetic_order": "none"}, "notes_on_the_results": {"notes": ["At the conduction-band bottom the band is so light that few k-points lie near it, so the shares within 0.3 eV of it may be off by 10 points.", "The rest of the states lies in shells that aren't named, such as most elements' outer s, or in no orbital, as between the atoms. At the conduction-band bottom it is so large that the named shells are a poor description. Most metals' empty p shells aren't projected on, so their neighbours' counts and shares take in part of that weight.", "The remaining notes are on the crystal's structure and ground state.", "In r²SCAN+rVV10, a gap as narrow as this crystal's is often half the real one, or less."]}, "run_times": {"this_property": ["Our DFT code, r²SCAN+rVV10 single point with density of states (8 atoms, 112 k-points, 672-point k-mesh for the density of states): 38 s on 16 vCPUs (AMD EPYC)."]}}